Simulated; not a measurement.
{"formula": "Cs2Au2Cd3", "space_group": "C2/m", "property": "optical response and colour of a metal", "method": {"name": "r²SCAN", "program": "dft", "known_error": "In our tests on 21 metals, its reflectance near 633 nm missed the measured one by 4 percentage points in the median, but by 19 to 28 in copper, TiN and AuAl₂, and in an earlier test by 38 in VN."}, "notes": ["The spectrum is that of independent particles, without local fields or spin–orbit coupling. The free electrons' damping isn't calculated, but taken as 0.1 eV. The transitions between bands are smeared by 0.1 eV, and their lifetimes, which would smooth peaks and dips, are left out.", "A reflectance is a flat surface's at normal incidence, and the colour is that of its mirror reflection in daylight. They and ε are means over polarisations. The film is free-standing and has that mean ε, and the sunlight is AM1.5G. The sphere is far smaller than the wavelength, and a value for a range is a mean over photon energy.", "r²SCAN puts the filled d bands of Au too high, so any transitions from them begin too low, in a true metal by some tenths of an eV.", "The lowest plasmon is taken as the first energy at which ε₁ rises through zero with an ε₂ under 2, or under 5 if that zero is sharp. The strongest peak of energy loss can lie far higher."], "values": {"unscreened_plasma_energy_of_free_electrons_eV": 3.72, "least_unscreened_plasma_energy_over_polarisations_eV": 1.74, "polarisation_of_plasmon_and_onset": "in the direction in which the crystal conducts best", "lowest_plasmon_eV": 6.28, "interband_onset_eV": null, "reflectance_percent": {"450 nm": 55, "550 nm": 53, "633 nm": 59, "650 nm": 59}, "permittivity_at_633_nm": {"ε1": -8.1, "ε2": 8.0}, "interband_ε2": {"0.5 eV": 52, "0.75 eV": 38, "1 eV": 28, "1.25 eV": 21, "1.5 eV": 15, "2 eV": 7.4, "3 eV": 3.2, "5 eV": 3.0}, "plasmonic_quality_−ε1/ε2_at_633_nm": 1.0, "colour_CIELAB": {"L*": 79, "a*": 3, "b*": 0, "C*": 3}, "sunlight_absorbed_by_an_opaque_piece_percent": 41, "daylight_through_a_10_nm_film_percent": 49, "width_of_hyperbolic_range_eV": 0.65, "absorption_of_a_small_sphere_in_water_um2_per_um3": {"400 to 700 nm": 27, "700 to 1350 nm": 5.8}, "mean_interband_ε2_from_800_to_2500_nm": 29}, "structure": {"cell": {"a": 13.449, "b": 4.733, "c": 8.659, "beta": 124.45}, "sites": [["Cs", "4i", 0.3629, 0, 0.2311], ["Au", "4i", 0.3829, 0, 0.7993], ["Cd", "2a", 0, 0, 0], ["Cd", "4i", 0.1678, 0, 0.4215]], "relaxed_in": "r²SCAN", "starting_structure": "a calculated one from the Open Quantum Materials Database"}, "ground_state": {"method": "r²SCAN", "program": "dft", "energy_above_hull_meV_per_atom": 3, "magnetic_order": "none"}, "notes_on_the_results": {"notes": ["The free electrons' plasma energy is 3.72 eV (4.8 along b, 3.9 at 51° from c and 1.7 at 16° from a). The plasmon is given for light polarised in the direction in which the crystal conducts best. With the transitions between bands, the lowest plasmon lies at 6.28 eV, where that polarisation's ε₁ rises through zero and ε₂, with the free electrons' part, is 1.3.", "Up to 8 eV, the mean ε₂ of the transitions between bands has a local peak of 3.6 at 4.4 eV. For light polarised in the direction in which the crystal conducts best, the ε₂ of the transitions between bands is already over 1 at 0.3 eV, the lowest energy that is looked at, so no onset is given. A clear window, in which it stays under 1 just above the plasmon, is looked for only where the plasmon lies under 5 eV.", "At 633 nm, by axis, ε is −14 + 10i along b, −12 + 8.3i at 47° from c and 1.9 + 5.3i at 13° from a. Depending on the polarisation, the reflectance runs from 26 to 75%, a contrast of 49 points.", "Between 0.5 and 5 eV, a small sphere of it in water absorbs with its most prominent peak at 3.56 eV, where its cross-section for each volume is 126 μm² per μm³ and ε is −3.0 + 1.7i for the polarisation that absorbs most. The sphere's plasmon needs ε₁ near −3.5 and a small ε₂.", "From 3.19 eV to 3.84 eV the crystal is hyperbolic: ε₁ is negative for one polarisation and positive for another, and in both larger in size than ε₂. The loss matters least at 3.64 eV, where ε is −2.7 + 1.6i at 50° from c and 4.0 + 3.7i at 15° from a. Its lower end is set by the positive ε₁, and just beyond it ε is 3.3 + 3.3i at 13° from a. Its upper end is set by the negative ε₁, and just beyond it ε is −1.5 + 1.6i at 50° from c."]}, "run_times": {"this_property": ["r²SCAN single point with independent-particle optics (7 atoms, 288 k-points, 120 bands, k·p interpolation between the k-points): 91 s on 4 vCPUs (AMD EPYC)."]}}